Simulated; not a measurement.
{"formula": "CaSeO4·2H2O", "space_group": "C2/c", "property": "large polarons", "method": {"name": "r²SCAN+rVV10, by Fröhlich's model and Feynman's solution of it, from the band masses, the Born charges and the vibrations at Γ, with the response to a field in r²SCAN", "program": "dft", "known_error": "In our tests on six simple semiconductors and halides, the electrons' coupling lay within 20% of the value that follows from measurements in five (listed by Devreese, arXiv:cond-mat/0004497) and was half of it in CuCl (whose measured phonon we took from memory), and holes, edges of d or f bands and compounds of Pb, Bi or Po weren't tested."}, "notes": ["Spin–orbit coupling is left out. Where an edge is made of the levels of Se, other than s levels, it can change that carrier's mass severalfold, and the other values change with the mass.", "Masses are in electron masses, at the polar phonons' energy from each band edge, and α is the Fröhlich coupling. The model leaves out short-range forces, which can trap a carrier whatever its α.", "Here k is in the reciprocal vectors of the cell that is given.", "The remaining notes are on the crystal's structure and ground state.", "The gap in r²SCAN+rVV10 is typically 20 to 30% too narrow, by our tests."], "values": {"electron_frohlich_coupling": 2.94, "electron_polaron_binding_meV": 173, "electron_polaron_mass_m_e": 1.2, "hole_frohlich_coupling": null, "hole_polaron_binding_meV": null, "hole_polaron_mass_m_e": null, "mean_longitudinal_polar_phonon_meV": 57}, "structure": {"cell": {"a": 6.472, "b": 15.383, "c": 5.78, "beta": 116.8}, "sites": [["Ca", "4e", 0, 0.1678, 0.25], ["H", "8f", 0.2447, 0.0038, 0.574], ["H", "8f", 0.2443, 0.4154, 0.2575], ["Se", "4e", 0, 0.6707, 0.25], ["O", "8f", 0.1, 0.2691, 0.5884], ["O", "8f", 0.2227, 0.0666, 0.567], ["O", "8f", 0.2253, 0.3882, 0.9417]], "relaxed_in": "r²SCAN+rVV10", "starting_structure": "a calculated one from the Materials Project"}, "ground_state": {"method": "r²SCAN+rVV10", "program": "dft", "energy_above_hull_meV_per_atom": 3, "magnetic_order": "none"}, "notes_on_the_results": {"notes": ["ε∞ is 2.56 and ε₀ is 6.21, and 1/ε∞ − 1/ε₀, as a mean over directions, is 0.225. The longitudinal polar modes that screen most lie between 25 and 116 meV. One mean stands for them only roughly.", "Electrons, at Γ: the conductivity mass is 0.63, and α uses ⟨√m⟩² = 0.62. Summed over the polar modes, α is 2.94, and with a mean phonon of 57 meV the length √(ħ/2mω) is 10.4 Å. The polaron is bound by 173 meV, and its mass is 1.2.", "Holes, at Γ: the conductivity mass is 6.5, and α uses ⟨√m⟩² = 8.8. Summed over the polar modes, α is 10.56, and with a mean phonon of 58 meV the length √(ħ/2mω) is 2.7 Å. The polaron is bound by 849 meV, and its mass is 2000. With the band's anisotropy, the coupling adds to the polaron's mass, to first order, as α = 16.07 would in a round band. By direction and band, the masses run from about 1.5 to 37 or more, so one mass stands for them only roughly. The polaron's binding and mass are unsure, since so strongly coupled a carrier may well trap itself and hop, which a large polaron's model doesn't describe. Many carriers would lie further from the edge than the band was followed, so the conductivity mass and the polaron's mass are rough. None of these numbers for the holes counts as a value, since in r²SCAN+rVV10 another valley at a point near k = (0.51, 0, −0.08), or a flat stretch of the band, lies within 0.05 eV of their edge, and the model leaves that out.", "Each band within 0.12 eV of an edge is calculated out to 0.4 Å⁻¹ from it, and interpolated smoothly between the calculated directions. The conductivity mass is from the carriers' mean squared speed in those bands, by Boltzmann's weights. Their kT is set to two fifths of the phonons' energy, so that a parabolic band's current would be carried at that energy.", "For the coupling and the range of masses, a band is taken as a parabola in each direction, which understates α and the polaron's mass where it flattens further out. Where it doesn't reach the phonons' energy, the parabola is fitted where it comes nearest to that, and is rough. In the coupling, a split-off band counts by its Boltzmann factor at 300 K, or is left out if it's over 0.04 eV away and flat in some direction. A polaron's mass is the conductivity mass times the factor that Feynman's whole solution gives for the ellipsoid that best fits its band."]}, "run_times": {"this_property": ["r²SCAN+rVV10 finite-difference Γ-point phonons with their ground state (24 atoms, 40 k-points): 1.9 min on 16 vCPUs (AMD EPYC).", "r²SCAN DFPT permittivity and Born charges with their ground state (24 atoms, 40 k-points, further k-points of its own for the field's response): 15 s on 16 vCPUs (AMD EPYC).", "r²SCAN+rVV10 single point with band energies, 3 runs (24 atoms, 40 k-points): from 8 s (bands at 30 k-points) to 13 s (bands at 98 k-points) on 16 vCPUs (AMD EPYC), summing to 30 s.", "r²SCAN+rVV10 single point with band energies (24 atoms, 40 k-points, bands at 7 k-points): 11 s on 4 vCPUs (AMD EPYC).", "Together these used 42 vCPU-minutes."]}}